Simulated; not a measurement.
{"formula": "MgHgSe2", "space_group": "Cm", "property": "point defect", "of": {"defect": "Se vacancy", "site": ["Se", "2a", 0.3118, 0, 0.4379]}, "method": {"name": "HSE06 supercell at one k-point, with the atoms held where r²SCAN+rVV10 left them after a search in PBEsol, and corrected for its size", "program": "VASP 6.6.1, with our DFT code for the band gap and the permittivities, and pydefect 0.10.1 for the correction", "known_error": "Seven anion vacancies' levels were 0.5 eV from measured ones on average."}, "notes": ["Only the nearest neighbours are listed, so longer bonds may be left out.", "The remaining notes are on the crystal's structure and ground state.", "Without spin–orbit coupling, a narrow gap in r²SCAN+rVV10 of a compound of Sb, Te, Hg or Tl can be too wide as well as too narrow."], "caution": "Some of these results are doubtful; see the notes after them.", "structure": {"cell": {"a": 14.17, "b": 4.289, "c": 7.339, "beta": 100.29}, "sites": [["Mg", "2a", 0, 0, 0], ["Mg", "2a", 0.2525, 0, 0.7483], ["Hg", "2a", 0.5027, 0, 0.5032], ["Hg", "2a", 0.75, 0, 0.2372], ["Se", "2a", 0.0693, 0, 0.7], ["Se", "2a", 0.3118, 0, 0.4379], ["Se", "2a", 0.5585, 0, 0.1754], ["Se", "2a", 0.8164, 0, 0.9197]], "relaxed_in": "r²SCAN+rVV10", "starting_structure": "a calculated one from the Alexandria database"}, "values": {"host_band_gap_eV": 1.5, "stable_charges": [2, 0], "further_charges_may_be_stable": true, "transition_levels": [{"charges": "+2/0", "above_valence_band_eV": 1.12, "below_conduction_band_eV": 0.38}]}, "ground_state": {"method": "r²SCAN+rVV10", "program": "our DFT code", "energy_above_hull_meV_per_atom": 35, "magnetic_order": "none"}, "notes_on_the_results": {"notes": ["Charges from +2 to 0 were calculated, in a supercell of 48 atoms whose images lie 11.3 Å apart. There, at one mean-value k-point, away from Γ, VASP relaxed ten defect structures with PBEsol, and then, with r²SCAN+rVV10, the best at each charge that the defect held. A relaxation stops, often at its first step in the second functional, once it is predicted to gain under 4 meV more in the first or 8 meV in the second, and that gain is counted. One that runs out of steps may have up to 50 meV left. The size correction (after Kumagai and Oba) uses a static permittivity taken as 10.9 to 14.0 by axis. In our DFT code's perturbation theory with r²SCAN a polar vibration is too near zero in frequency to fix the permittivity, and that vibration is taken as real and very soft. Of three sites it is on the one that is lowest at a charge of +2, by 0.37 and 0.65 eV in PBEsol. Its other charges were started only there, and on another site its levels may differ. Of the four sites that Se has, only three were calculated.", "VASP then ran HSE06 on two of the defect's structures and on the perfect cell, with the atoms held. Those are the states that were stable in r²SCAN or might become so, and the hybrid hasn't tested any other charge. The valence-band top is the perfect cell's highest level, moved by r²SCAN's step from its k-point to the true top, and the gap of 1.5 eV is HSE06's by our DFT code. These values leave out spin–orbit coupling, which narrows the ground state's gap by 0.07 eV.", "As the Fermi level rises through the gap, the defect's charge goes from +2 to 0. (+2/0) lies 1.12 eV above the valence-band top and 0.38 eV below the conduction-band bottom. It takes more than one electron at once (negative U), and there the charge +1 lies 0.33 eV higher by a hydrogen-like estimate. No negative state was found to be stable in the gap.", "Counting from the valence-band top, the study from r²SCAN+rVV10's energies, in the same gap, has (+2/0) at 0.84 eV.", "At a charge of +2, its nearest Mg (at first 2.56 Å away) moves about 0.65 Å outwards, and its 3 nearest Hg (at first 2.66 Å away) move about 0.6 Å outwards. At a charge of 0, one Hg atom nearby moves 1.6 Å towards the site, and then has 1 Mg at 2.88 Å and 3 Se at 3.11 to 3.26 Å.", "No run was made at a negative charge, since the search stops where PBEsol shows no level of the defect's own for more electrons, so such a state isn't ruled out.", "Another form of this crystal is 1 meV per atom lower, so this one may be unstable to a distortion that this supercell can't hold."]}, "run_times": {"this_property": ["Our DFT code, r²SCAN single point, 2 runs (8 atoms): 17 s (48 k-points) and 36 s (200 k-points) on 4 vCPUs (AMD EPYC).", "Our DFT code, r²SCAN single point with band energies, 2 runs (8 atoms, 48 k-points): 14 s (bands at 5 k-points) and 41 s (bands at 97 k-points) on 4 vCPUs (AMD EPYC).", "Our DFT code, HSE06 single point (8 atoms, 80 k-points): 3.4 min on 16 vCPUs (Intel Xeon).", "Our DFT code, r²SCAN single point with band energies (8 atoms, 80 k-points, bands at 4 k-points): 23 s on 4 vCPUs (Intel Xeon).", "Our DFT code, r²SCAN DFPT Γ-point phonons, permittivity and Born charges with their ground state (8 atoms, 120 k-points, 945-point k-mesh for the density and further k-points of its own for the field's response): 7.0 min on 16 vCPUs (Intel Xeon).", "pydefect, finite-size charge corrections, 9 runs: 2 to 3 s each on 4 vCPUs (Intel Xeon), summing to 19 s.", "Its runs, timed or not, include those on the perfect crystal, and the semilocal search for the defect's structures."]}}